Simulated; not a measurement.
{"formula": "RuO(SO4)", "space_group": "C2/c", "property": "altermagnetism and spin splitting", "method": {"name": "r²SCAN", "program": "dft", "known_error": "Its classing of a given order agreed with a second analysis for all 137 antiferromagnets in our tests, so it is as sure as the calculated order and structure."}, "notes": ["The remaining notes are on the crystal's structure and ground state.", "r²SCAN can choose the wrong magnetic order, or give one to a crystal that really has none."], "caution": "Some of these results are doubtful; see the notes after them.", "structure": {"cell": {"a": 7.299, "b": 7.083, "c": 7.156, "beta": 119.5}, "sites": [["Ru", "4a", 0, 0, 0], ["S", "4e", 0, 0.3949, 0.25], ["O", "4e", 0, 0.9433, 0.25], ["O", "8f", 0.0139, 0.2803, 0.4292], ["O", "8f", 0.1807, 0.4734, 0.8326]], "relaxed_in": "r²SCAN", "starting_structure": "a calculated one from the Alexandria database"}, "values": {"is_altermagnet": false, "largest_spin_moment_within_a_sphere_μB": 0.6, "best_other_order_less_best_altermagnet_meV_per_magnetic_atom": null}, "ground_state": {"method": "r²SCAN", "program": "dft", "energy_above_hull_meV_per_atom": 9, "magnetic_order": "antiferromagnetic"}, "notes_on_the_results": {"notes": ["In the calculated order, spins are opposed in all of the Ru–Ru pairs at 3.58 Å and in half at 5.08 Å. The real crystal's pattern can be another.", "It isn't an altermagnet, since a translation takes one spin's atoms to the other's, which makes the two spins' bands the same at every k-point. Of the orders that were searched, the best altermagnet lies within 1 meV per Ru of it, which is too close to rank. That compares the best order of each sort on the structure and k-points of the search's rougher runs, and so leaves out what each gains by relaxing. The two oppose about the same shares of the near pairs of spins, so a list of orders by those shares may show them as one.", "The remaining notes are on the crystal's structure and ground state.", "The crystal lies 9 meV per atom above another structure of this formula, one from our own calculations in space group C2/c too but with its atoms arranged differently.", "Without a U, the gap in r²SCAN of a compound with moments on an open d shell can be several times too narrow.", "The ground state leaves out spin–orbit coupling, which is strong on Ru, and can change or remove the moments, and with them the order and any gap."]}}